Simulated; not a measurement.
{"formula": "SrNi2Fe(PO4)3", "space_group": "Imma", "property": "refractive index and optical absorption", "method": {"name": "r²SCAN+U by independent particles, moved to HSE06's gap, without excitons, local fields, phonons or spin–orbit coupling", "program": "dft", "known_error": "We have no test on magnets, and in our tests on 54 other crystals with direct gaps over 1.2 eV, it missed the refractive index measured below the gap by 3% on average."}, "notes": ["In a magnet one shift for all transitions is crude, and those within an ion's own shell, which colour many such crystals, are missing.", "The onsets share the error of HSE06's gap. In our tests on 44 magnetic insulators of 3d metals, HSE06 missed the measured gap, mostly an edge of absorption, by 0.7 eV on average, and was usually too wide.", "The remaining notes are on the crystal's structure and ground state.", "In our tests on oxides, the gap in r²SCAN with a U missed measured ones by 0.5 eV on average, and was about as often too wide as too narrow.", "r²SCAN+U can choose the wrong magnetic order, or give one to a crystal that really has none."], "values": {"refractive_index_at_long_wavelengths": 1.76, "electronic_permittivity": 3.11, "refractive_index_at_589_nm": 1.8, "refractive_index_at_589_nm_by_polarisation": {"along a": 1.81, "along b": 1.79, "along c": 1.8}, "birefringence_at_long_wavelengths": 0.013, "birefringence_at_589_nm": 0.027, "abbe_number": 26, "onset_of_direct_absorption_at_1_per_μm_eV": 3.48, "onset_above_band_gap_eV": 0.05, "onset_of_direct_absorption_at_10_per_μm_eV": 3.72, "direct_absorption_at_589_nm_per_μm": 0, "efficiency_of_an_ideal_solar_cell_0.5_μm_thick_by_direct_absorption_percent": 1.3}, "structure": {"cell": {"a": 10.401, "b": 13.163, "c": 6.519}, "sites": [["Sr", "4e", 0, 0.25, 0.4086], ["Ni", "8g", 0.25, 0.6335, 0.25], ["Fe", "4a", 0, 0, 0], ["P", "4e", 0, 0.25, 0.9135], ["P", "8g", 0.25, 0.0714, 0.25], ["O", "8h", 0, 0.1558, 0.0505], ["O", "8i", 0.118, 0.25, 0.7682], ["O", "16j", 0.1383, 0.0066, 0.7935], ["O", "16j", 0.2112, 0.1356, 0.4339]], "relaxed_in": "r²SCAN+U (U = 2.4 eV on Ni and 2.5 eV on Fe)", "starting_structure": "a calculated one from the Materials Project"}, "ground_state": {"method": "r²SCAN+U", "program": "dft", "energy_above_hull_meV_per_atom": 0, "magnetic_order": "antiferromagnetic"}, "notes_on_the_results": {"notes": ["Every transition is moved up by 1.01 eV, which makes the least direct gap 3.44 eV, as in HSE06. That is also its band gap.", "The transition across r²SCAN+U's least direct gap is weak: its Kane energy 2|p|²/m is 0.03 eV, as a mean over polarisations (0.10 along a, 0.00 along b and 0.00 along c). No transition at that point up to 3.0 eV higher has a mean Kane energy of 1 eV.", "Some polarisation reaches 1 per μm at 3.45 eV, and at 3.74 eV all of them do, a spread of 0.29 eV. By axis, it is first reached at 3.45 eV along a, 3.74 eV along b and 3.55 eV along c.", "Up to 10 eV, the mean ε₂, smoothed, has peaks of 1.0 at 3.9 eV, 1.3 at 5.6 eV, 1.2 at 6.9 eV and 1.5 at 9.3 eV."]}, "run_times": {"this_property": ["HSE06 single point with band energies (76 atoms, 4 k-points, bands at 3 k-points, spin-polarised): 76 s on 32 vCPUs (AMD EPYC).", "r²SCAN+U single point with independent-particle optics (76 atoms, 48 k-points, 282 empty bands, spin-polarised): 63 min on 32 vCPUs (AMD EPYC).", "r²SCAN+U single point with independent-particle optics (76 atoms, 48 k-points, 1 k-point for the optics, 182 empty bands, spin-polarised): 5.9 min on 16 vCPUs (AMD EPYC).", "Together these used 36 vCPU-hours."]}}